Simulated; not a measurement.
{"formula": "Tl2ZnBr4", "space_group": "P2_1/m", "property": "relaxed structure and formation energy", "method": {"name": "r²SCAN+rVV10", "program": "our DFT code"}, "notes": ["A learned potential took the relaxation's first steps, and DFT finished it. No distortion of lower symmetry was looked for, except any that an order of spins or orbitals brings, so the crystal may be unstable against one.", "The values with spin–orbit coupling rest on a further run, with no atom moved. All the others leave it out. In our tests on six compounds, our DFT code and VASP differed by 0.01 eV per atom on average in the coupling's effect on the formation energy.", "The hull is built from a list of measured and predicted phases of these elements, in the same method. Most of those were relaxed by a learned potential and then loosely by DFT, which in a few left the potential's cell as it was.", "Without spin–orbit coupling, which lowers free atoms of Tl, Pb, Bi and Po, the cohesive energy is too high.", "A label such as Tl1 counts that element's sites, in the structure's order.", "The formation energy is relative to hcp Tl, hcp Zn and solid Br₂.", "Without spin–orbit coupling, the gap in r²SCAN+rVV10 of a halide of Tl or Pb is typically about 10% too narrow.", "With spin–orbit coupling a gap in r²SCAN+rVV10 is usually too narrow, so it needn't be nearer the real one than the gap without."], "structure": {"cell": {"a": 6.902, "b": 7.271, "c": 9.389, "beta": 109.89}, "sites": [["Tl", "2e", 0.1953, 0.25, 0.0359], ["Tl", "2e", 0.2916, 0.25, 0.5858], ["Zn", "2e", 0.799, 0.25, 0.2169], ["Br", "2e", 0.5706, 0.25, 0.3583], ["Br", "2e", 0.6269, 0.25, 0.9463], ["Br", "4f", -0.0295, 0.0082, 0.7146]], "relaxed_in": "r²SCAN+rVV10", "before_relaxation": {"source": "a calculated one from the Open Quantum Materials Database", "space_group": "P2_1/m", "cell": {"a": 7.452, "b": 7.572, "c": 9.289, "beta": 108.65}, "sites": [["Tl", "2e", 0.2214, 0.25, 0.0501], ["Tl", "2e", 0.2655, 0.25, 0.5698], ["Zn", "2e", 0.7813, 0.25, 0.206], ["Br", "2e", 0.5808, 0.25, 0.3671], ["Br", "2e", 0.6043, 0.25, 0.9364], ["Br", "4f", 0.0011, 0.0018, 0.7313]]}}, "values": {"formation_energy_eV_per_atom": -0.998, "energy_above_hull_meV_per_atom": 0, "cohesive_energy_eV_per_atom": 2.76, "band_gap_eV": 3.65, "gap_is_direct": false, "least_direct_gap_eV": 3.77, "density_g_per_cm3": 5.95, "volume_Å3_per_atom": 31.65, "magnetic_order": "none", "formation_energy_with_spin_orbit_eV_per_atom": -0.945, "band_gap_with_spin_orbit_eV": 3.28, "least_direct_gap_with_spin_orbit_eV": 3.33, "dimensions_of_bonding": 3, "is_polar": false, "nearest_neighbours_Å": {"Zn–Br": 2.38, "Tl–Br": 3.25}, "neighbours": {"Tl1": "9 Br at 3.25 to 3.82 Å and 1 Zn at 3.68 Å", "Tl2": "8 Br at 3.33 to 3.75 Å", "Zn": "4 Br (1 at 2.38, 2 at 2.40 and 1 at 2.41 Å) [ZnBr₄ tetrahedron, angles 103 to 114°]", "Br1": "1 Zn at 2.38 Å and 4 Tl (1 at 3.25, 1 at 3.33 and 2 at 3.75 Å)", "Br2": "1 Zn at 2.41 Å and 5 Tl at 3.36 to 3.82 Å", "Br3": "1 Zn at 2.40 Å and 4 Tl (2 at 3.36, 1 at 3.38 and 1 at 3.49 Å)"}, "lowest_mixture_of_other_formulas": [{"formula": "Tl3ZnBr5", "space_group": "I4/mcm", "share_of_atoms": 0.857, "formation_energy_eV_per_atom": -0.993, "structure_is_from": "Alexandria"}, {"formula": "ZnBr2", "space_group": "I4_1/acd", "share_of_atoms": 0.143, "formation_energy_eV_per_atom": -1.011, "structure_is_from": "the Materials Project"}], "energy_above_that_mixture_meV_per_atom": -3}, "notes_on_the_results": {"notes": ["Through its 9 Br, Tl1 shares faces with 4 Tl and 1 Zn, edges with 4 Tl and 3 Zn, and corners with 9 Tl. Through its 8 Br, Tl2 shares faces with 2 Tl, edges with 6 Tl and 3 Zn, and corners with 7 Tl and 2 Zn. Through its 4 Br, Zn shares a face with 1 Tl, edges with 6 Tl, and corners with 2 Tl.", "No other structure of this formula was found to lie lower.", "No moments survive from a start with parallel spins.", "The band gap is indirect, from a point near k = (0.4, 0, 0.17) to a point near k = (0.49, 0.33, 0). The least direct gap lies at a point near k = (0.5, 0.28, −0.02). Here k is in the reciprocal axes of the conventional cell."], "on_the_method": {"known_error": "On compounds with a large volume per atom in our tests, it missed measured formation enthalpies by 0.06 eV per atom and volumes by 1.7% on average. Its competing phases and elements may have used any of our builds. Put on one zero, their energies agreed within 0.13 meV per atom in nine of ten, but about one magnetic run in fifty ended in another state."}}, "run_times": {"relaxation_and_ground_state": ["The learned potential PET-MAD, first guess at the structure, which DFT may not use (14 atoms): 11 s on 4 vCPUs (AMD EPYC).", "Our DFT code, r²SCAN+rVV10 single point (14 atoms, 3×3×3 k-mesh, spin-polarised): 6 s on 16 vCPUs (AMD EPYC).", "Our DFT code, r²SCAN+rVV10 single point (14 atoms, 18 k-points): 12 s on 4 vCPUs (Intel Xeon).", "Our DFT code, r²SCAN+rVV10 relaxation, 3 runs (14 atoms): from 8 s (3×3×3 k-mesh, 7 steps) to 12 s (90 k-points, 2 steps) on 16 vCPUs, summing to 28 s.", "Our DFT code, r²SCAN+rVV10 single point with band energies, 5 runs (14 atoms, 24 k-points): from 5 s (bands at 15 k-points) to 8 s (bands at 56 k-points) on 16 vCPUs, summing to 33 s.", "Our DFT code, r²SCAN+rVV10+SOC single point with band energies, 2 runs (14 atoms, 18 k-points): 8 s (bands at 17 k-points) and 12 s (with a search for the band edges over many further k-points) on 16 vCPUs (AMD EPYC).", "Together these used 25 vCPU-minutes."]}}